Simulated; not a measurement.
{"formula": "CaBi2F12", "space_group": "P-1", "property": "dielectric response", "method": {"name": "r²SCAN perturbation theory for the field, and r²SCAN+rVV10 finite displacements for the vibrations, at 0 K", "program": "dft", "known_error": "In our tests of r²SCAN on salts of Pb or Bi, without spin–orbit coupling, the static permittivity was typically 17% from the measured one and up to 68% (12 crystals), and no electronic permittivity under 10 was compared with a measurement."}, "notes": ["The indices and the reflectance, at normal incidence, hold well below the gap and above the vibrations, and the polarisability is by Clausius and Mossotti's relation. A single permittivity is a mean over directions, and the single index and the reflectance follow from the mean electronic permittivity. The principal indices are listed lowest first, and the birefringence is their spread.", "Tensors have x along a and y in the plane of a and b, and a Born tensor is that of the atom at its site's listed position, with a row for each direction of the field. An element's sites are numbered in the structure's order.", "The listed frequencies are harmonic, at Γ and transverse, with each degenerate set given once. Stability away from Γ wasn't calculated.", "The remaining notes are on the crystal's structure and ground state.", "The gap of a halide in r²SCAN+rVV10 is typically 25 to 35% too narrow, by our tests."], "values": {"static_permittivity": 5.92, "electronic_permittivity": 2.34, "ionic_permittivity": 3.58, "refractive_index": 1.53, "principal_refractive_indices": [1.522, 1.53, 1.537], "birefringence": 0.015, "reflectance_below_the_gap": 0.044, "electronic_polarisability_Å3_per_formula_unit": 16.3, "static_permittivity_tensor": [[5.55, -0.06, 0.43], [-0.06, 5.42, -0.38], [0.43, -0.38, 6.79]], "electronic_permittivity_tensor": [[2.34, -0.01, -0.01], [-0.01, 2.32, -0.01], [-0.01, -0.01, 2.36]], "born_charges_e": [{"site": "Ca", "mean": 2.61, "tensor": [[2.39, -0.03, 0.24], [0.07, 2.8, 0.11], [-0.33, 0.11, 2.65]]}, {"site": "Bi", "mean": 4.02, "tensor": [[4.08, 0.03, -0.01], [-0.03, 3.81, -0.11], [0.17, -0.09, 4.18]]}, {"site": "F1", "mean": -0.77, "tensor": [[-0.72, 0.14, -0.12], [0.18, -0.8, 0.15], [-0.15, 0.18, -0.79]]}, {"site": "F2", "mean": -0.75, "tensor": [[-0.88, -0.18, 0.03], [-0.18, -0.76, 0.05], [-0.02, 0, -0.63]]}, {"site": "F3", "mean": -1.03, "tensor": [[-1.01, 0.29, 0.34], [0.29, -0.86, -0.3], [0.39, -0.36, -1.21]]}, {"site": "F4", "mean": -1.01, "tensor": [[-0.72, 0.14, -0.12], [0.04, -1.29, 0.53], [-0.07, 0.53, -1.03]]}, {"site": "F5", "mean": -0.73, "tensor": [[-0.7, 0.05, 0.17], [0.05, -0.62, -0.07], [0.16, -0.07, -0.88]]}, {"site": "F6", "mean": -1.03, "tensor": [[-1.24, -0.44, -0.41], [-0.38, -0.88, -0.31], [-0.33, -0.25, -0.97]]}], "infrared_active_frequencies_cm-1": [68, 69, 86, 112, 125, 157, 158, 174, 187, 202, 219, 227, 293, 302, 312, 465, 482, 528, 576, 580, 597], "permittivity_that_each_adds": [0.3, 0.07, 0.09, 0.53, 0.44, 0.21, 0.53, 0.19, 0.23, 0.12, 0.03, 0.04, 0.14, 0.11, 0.1, 0.1, 0.09, 0.14, 0.03, 0.05, 0.03], "other_optical_frequencies_cm-1": [55, 59, 70, 100, 112, 143, 150, 161, 174, 204, 230, 231, 257, 273, 284, 466, 483, 557, 575, 578, 599], "highest_polar_longitudinal_frequency_cm-1": 617}, "structure": {"cell": {"a": 5.082, "b": 5.732, "c": 8.792, "alpha": 104.57, "beta": 91.19, "gamma": 115.88}, "sites": [["Ca", "1a", 0, 0, 0], ["Bi", "2i", 0.2259, 0.4734, 0.7163], ["F", "2i", 0.1864, 0.7316, 0.6163], ["F", "2i", 0.1999, 0.7559, 0.2877], ["F", "2i", 0.2156, 0.7254, 0.9275], ["F", "2i", 0.2892, 0.2653, 0.8595], ["F", "2i", 0.2976, 0.2461, 0.531], ["F", "2i", 0.3304, 0.2846, 0.2187]], "relaxed_in": "r²SCAN+rVV10", "starting_structure": "a guess, made by putting other elements into another crystal's structure, and relaxing or resizing it with learned potentials"}, "ground_state": {"method": "r²SCAN+rVV10", "program": "dft", "energy_above_hull_meV_per_atom": 0, "magnetic_order": "none"}, "notes_on_the_results": {"notes": ["Light that passes straight through the layers has indices of 1.523 and 1.530, which differ by 0.007.", "For a field straight across the layers the static permittivity is 6.79. Of the 3.58 that the ions add to the mean permittivity, 0.53 comes from the vibration at 158 cm⁻¹ (kinetic energy 82% F and 10% Ca), 0.53 from that at 112 cm⁻¹ (93% F) and 0.44 from that at 125 cm⁻¹ (87% F and 11% Ca). The lowest vibration that adds 0.1 or more is at 68 cm⁻¹ (87% F and 13% Ca), and adds 0.30. The polar vibrations' mean frequency, weighted by what each adds and taken over inverse squares, is 129 cm⁻¹.", "The lowest optical vibration's kinetic energy is 62% Bi and 38% F, and the highest one's 89% F and 11% Bi.", "The structure's symmetry forbids piezoelectricity."]}, "run_times": {"this_property": ["r²SCAN+rVV10 finite-difference Γ-point phonons with their ground state (15 atoms, 48 k-points): 4.2 min on 16 vCPUs (Intel Xeon).", "r²SCAN DFPT permittivity and Born charges with their ground state (15 atoms, 48 k-points, further k-points of its own for the field's response): 26 s on 16 vCPUs (AMD EPYC).", "Together these used 75 vCPU-minutes."]}}